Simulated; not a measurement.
{"formula": "PdN2F2", "space_group": "C2/m", "property": "spin–orbit splittings at the band edges", "method": {"name": "r²SCAN with spin–orbit coupling", "program": "dft", "known_error": "In our tests on 11 semiconductors with no atom heavier than tellurium, r²SCAN's split-off energies were typically 5% under the measured ones (in Carrier and Wei, arXiv:cond-mat/0403409), while its gaps are usually too narrow, and its spin splittings have had only one test against measurement (Sakano et al., arXiv:1205.3005)."}, "notes": ["The bands, and so the gap, were made self-consistent with spin–orbit coupling, with no atom moved.", "The crystal has an inversion, which with time reversal keeps every level twofold, so no band's spins are split.", "Coordinates of k are in the reciprocal axes of the conventional cell."], "caution": "The crystal's structure or ground state is in some doubt; see the notes after the results.", "values": {"r²SCAN_gap_without_the_coupling_eV": 1.09, "r²SCAN_gap_with_the_coupling_eV": 1.08, "valence_top_at": "zone-boundary point k = (0, 0, 0.5)", "conduction_bottom_at": "near k = (1, 0.39, −0.46)", "valence_spin_splitting_meV": 0, "valence_spin_splitting_coefficient_α_eV_Å": 0, "conduction_spin_splitting_meV": 0, "conduction_spin_splitting_coefficient_α_eV_Å": 0}, "structure": {"cell": {"a": 7.468, "b": 3.037, "c": 6.966, "beta": 90.06}, "sites": [["Pd", "2a", 0, 0, 0], ["N", "4i", 0.0574, 0, 0.4513], ["F", "4i", 0.3711, 0, 0.1271]], "relaxed_in": "r²SCAN+rVV10", "starting_structure": "a calculated one from the Alexandria database"}, "ground_state": {"method": "r²SCAN+rVV10", "program": "dft", "energy_above_hull_meV_per_atom": 128, "magnetic_order": "none"}, "notes_on_the_results": {"notes": ["Without the coupling, neither edge is a threefold level that lies clear of the other bands, so no split-off energy is given.", "The remaining notes are on the crystal's structure and ground state.", "The crystal's relaxation began in space group P-1 with 5 atoms in the primitive cell, and ended within 0.03 Å of the higher symmetry of space group C2/m.", "In our tests on compounds of Rh, Ir, Pd, Pt or Au with oxygen or a halogen, so narrow a gap in r²SCAN+rVV10 was typically 45 to 65% narrower than HSE06's, which may itself be too wide."]}, "run_times": {"this_property": ["r²SCAN single point, 2 runs (5 atoms): 6 s (140 k-points) and 14 s (540 k-points) on 4 vCPUs (AMD EPYC).", "r²SCAN single point with band energies, 2 runs (5 atoms, 140 k-points): 8 s (bands at 135 k-points) and 11 s (bands at 375 k-points) on 4 vCPUs (AMD EPYC).", "r²SCAN+SOC single point with band energies (5 atoms, 140 k-points, with a search for the band edges over many further k-points): 8 s on 16 vCPUs (AMD EPYC).", "Together these used 4.7 vCPU-minutes."]}}